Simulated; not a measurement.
{"formula": "La4PdC", "space_group": "C2/c", "property": "Bader charges", "method": {"name": "r²SCAN, with Bader's analysis of the density", "program": "our DFT code", "known_error": "In our tests on over 100 crystals, our DFT code's and VASP's mean charges of an element differed by 0.01 e in the median, and by about 0.3 e at most, in perchlorates, where our DFT code's match a calculation with all the electrons."}, "notes": ["Sites are numbered by element in the order of the structure's list, and are given only where an element's atoms differ by 0.05 e or more.", "A Bader charge is not an oxidation state: in a salt it's usually smaller, and in an alloy it also counts how the atoms share the space.", "Our own script averages the atoms' charges, and gives any maximum of the density on a bond between two like atoms of a non-metal or metalloid to those atoms.", "Electrons between the atoms, as in an electride, count as an atom's unless the density has a maximum there."], "caution": "The crystal's structure or ground state is in some doubt; see the notes after the results.", "values": {"mean_charges_e": {"La": 0.96, "Pd": -1.85, "C": -1.98}, "charges_of_unlike_sites_e": {"La1": 0.7, "La2": 1.22}, "mean_basin_volumes_Å3": {"La": 29.9, "Pd": 35.5, "C": 18.6}}, "structure": {"cell": {"a": 8.198, "b": 14.821, "c": 6.701, "beta": 121.54}, "sites": [["La", "8f", 0.1582, 0.1975, 0.1697], ["La", "8f", 0.2361, 0.0466, 0.7086], ["Pd", "4e", 0, 0.6101, 0.25], ["C", "4e", 0, 0.0648, 0.25]], "relaxed_in": "r²SCAN", "starting_structure": "a calculated one from the Alexandria database"}, "ground_state": {"method": "r²SCAN", "program": "our DFT code", "energy_above_hull_meV_per_atom": 91, "magnetic_order": "ferromagnetic", "kind_of_order_is_decided_in_this_method": false}, "notes_on_the_results": {"notes": ["The remaining notes are on the crystal's structure and ground state.", "DFT often gives a metal weak moments that the real one lacks, so this one's may not be real."]}, "run_times": {"this_property": ["Our DFT code, r²SCAN single point with Bader charges, 2 runs (12 atoms, 288 k-points, spin-polarised): 89 s to 3.2 min each on 16 vCPUs (AMD EPYC)."]}}